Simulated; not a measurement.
{"formula": "Mg5AuGa4", "space_group": "P4/mmm", "property": "Bader charges", "method": {"name": "r²SCAN, with Bader's analysis of the density", "program": "our DFT code", "known_error": "In our tests on over 100 crystals, our DFT code's and VASP's mean charges of an element differed by 0.01 e in the median, and by about 0.3 e at most, in perchlorates, where our DFT code's match a calculation with all the electrons."}, "notes": ["Sites are numbered by element in the order of the structure's list, and are given only where an element's atoms differ by 0.05 e or more.", "A Bader charge is not an oxidation state: in a salt it's usually smaller, and in an alloy it also counts how the atoms share the space.", "Our own script averages the atoms' charges, and gives any maximum of the density on a bond between two like atoms of a non-metal or metalloid to those atoms.", "Electrons between the atoms, as in an electride, count as an atom's unless the density has a maximum there.", "The values leave out spin–orbit coupling."], "values": {"mean_charges_e": {"Mg": 1.57, "Au": -1.9, "Ga": -1.48}, "charges_of_unlike_sites_e": {"Ga1": -1.55, "Ga2": -1.42}, "mean_basin_volumes_Å3": {"Mg": 6.4, "Au": 31.6, "Ga": 30.1}}, "structure": {"cell": {"a": 3.365, "c": 16.232}, "sites": [["Mg", "1a", 0, 0, 0], ["Mg", "2g", 0, 0, 0.2023], ["Mg", "2g", 0, 0, 0.4054], ["Au", "1d", 0.5, 0.5, 0.5], ["Ga", "2h", 0.5, 0.5, 0.1015], ["Ga", "2h", 0.5, 0.5, 0.3024]], "relaxed_in": "r²SCAN", "starting_structure": "a calculated one from the Alexandria database"}, "ground_state": {"method": "r²SCAN", "program": "our DFT code", "energy_above_hull_meV_per_atom": 50, "magnetic_order": "none"}, "run_times": {"this_property": ["Our DFT code, r²SCAN single point with Bader charges (10 atoms, 484 k-points): 25 s on 4 vCPUs (AMD EPYC)."]}}